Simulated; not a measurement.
{"formula": "SrYCuS3", "space_group": "P2_1/m", "property": "electronic permittivity and Born charges", "method": {"name": "HSE06 perturbation theory, with the ions held, on the structure from r²SCAN", "program": "dft", "known_error": "In our tests of HSE06 on 19 crystals without moments, the electronic permittivity was typically 2% from the measured one, and at worst 35% too low."}, "notes": ["The indices and the reflectance, at normal incidence, hold well below the gap and above the vibrations, and the polarisability is by Clausius and Mossotti's relation. A single permittivity is a mean over directions, and the single index and the reflectance follow from the mean electronic permittivity. The principal indices are listed lowest first, and the birefringence is their spread.", "Tensors have x along a and y in the plane of a and b, and a Born tensor is that of the atom at its site's listed position, with a row for each direction of the field. An element's sites are numbered in the structure's order.", "The structure's stability wasn't tested in HSE06.", "The remaining notes are on the crystal's structure and ground state.", "r²SCAN puts Cu's and Ag's filled d levels too high, so such a compound's gap is typically 0.6 to 1.1 eV too narrow, and can close."], "caution": "Some of these results are doubtful; see the notes after them.", "structure": {"cell": {"a": 8.273, "b": 3.923, "c": 8.63, "beta": 103.63}, "sites": [["Sr", "2e", 0.187, 0.25, 0.2363], ["Y", "2e", 0.6718, 0.25, 0.1689], ["Cu", "2e", 0.0833, 0.25, 0.587], ["S", "2e", 0.1065, 0.25, 0.8618], ["S", "2e", 0.5624, 0.25, 0.8371], ["S", "2e", 0.7879, 0.25, 0.4881]], "relaxed_in": "r²SCAN", "starting_structure": "a calculated one from the Open Quantum Materials Database"}, "values": {"electronic_permittivity": 5.3, "refractive_index": 2.3, "principal_refractive_indices": [2.189, 2.356, 2.36], "birefringence": 0.171, "reflectance_below_the_gap": 0.156, "electronic_polarisability_Å3_per_formula_unit": 19.1, "electronic_permittivity_tensor": [[5.0, 0, 0.35], [0, 5.55, 0], [0.35, 0, 5.36]], "born_charges_e": [{"site": "Sr", "mean": 2.73, "tensor": [[2.85, 0, -0.59], [0, 2.55, 0], [-0.57, 0, 2.8]]}, {"site": "Y", "mean": 3.62, "tensor": [[3.2, 0, 1.17], [0, 4.08, 0], [1.04, 0, 3.59]]}, {"site": "Cu", "mean": 0.48, "tensor": [[0.42, 0, -0.03], [0, 0.7, 0], [0.11, 0, 0.32]]}, {"site": "S1", "mean": -2.26, "tensor": [[-2.29, 0, -0.02], [0, -2.55, 0], [-0.06, 0, -1.94]]}, {"site": "S2", "mean": -2.5, "tensor": [[-2.75, 0, -0.23], [0, -2.73, 0], [-0.25, 0, -2.02]]}, {"site": "S3", "mean": -2.07, "tensor": [[-1.44, 0, -0.29], [0, -2.05, 0], [-0.27, 0, -2.73]]}]}, "ground_state": {"method": "r²SCAN", "program": "dft", "energy_above_hull_meV_per_atom": 22, "magnetic_order": "none"}, "notes_on_the_results": {"notes": ["Where the gap without exact exchange is narrow or closed, as it is here, HSE06's electronic permittivity can be far off.", "The remaining notes are on the crystal's structure and ground state.", "The crystal lies 22 meV per atom above another structure of this formula, one built by analogy with a form of SrGdCuS₃, in space group Pnma."]}, "run_times": {"this_property": ["HSE06 single point (12 atoms, 36 k-points): 24 s on 16 vCPUs (Intel Xeon).", "HSE06 DFPT permittivity and Born charges with their ground state (12 atoms, 36 k-points, 128-point k-mesh for the field's response in a reduced basis, 240-point k-mesh for the sum of the electric susceptibility, 12-point k-mesh for the exact exchange in that response): 38 min on 32 vCPUs (Intel Xeon).", "Together these used 20 vCPU-hours."]}}